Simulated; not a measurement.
{"formula": "Mg4Te3Se", "space_group": "R3m", "property": "dielectric response", "method": {"name": "r²SCAN perturbation theory for the field, and r²SCAN+rVV10 finite displacements for the vibrations, at 0 K", "program": "dft", "known_error": "In our tests against measurements, in r²SCAN, electronic permittivities of main-group and closed-shell compounds were typically 4% too high (65 crystals), and static ones under 20 were 4% off (85, mostly measured at room temperature)."}, "notes": ["The indices and the reflectance, at normal incidence, hold well below the gap and above the vibrations, and the polarisability is by Clausius and Mossotti's relation. A single permittivity is a mean over directions, and the single index and the reflectance follow from the mean electronic permittivity. The principal indices are listed lowest first, and the birefringence is their spread.", "Tensors have x along a and y in the plane of a and b, and a Born tensor is that of the atom at its site's listed position, with a row for each direction of the field. An element's sites are numbered in the structure's order.", "The listed frequencies are harmonic, at Γ and transverse, with each degenerate set given once. Stability away from Γ wasn't calculated.", "The static permittivity is for a cell that keeps its shape, so it leaves out any part from a piezoelectric strain.", "The values leave out spin–orbit coupling.", "The remaining notes are on the crystal's structure and ground state.", "The gap in r²SCAN+rVV10 is typically 20 to 30% too narrow, by our tests.", "With spin–orbit coupling a gap in r²SCAN+rVV10 is usually too narrow, so it needn't be nearer the real one than the gap without."], "caution": "The crystal's structure or ground state is in some doubt; see the notes after the results.", "structure": {"cell": {"a": 4.46, "c": 43.801}, "sites": [["Mg", "3a", 0, 0, 0], ["Mg", "3a", 0, 0, 0.247], ["Mg", "3a", 0, 0, 0.4941], ["Mg", "3a", 0, 0, 0.741], ["Te", "3a", 0, 0, 0.1835], ["Te", "3a", 0, 0, 0.4305], ["Te", "3a", 0, 0, 0.9364], ["Se", "3a", 0, 0, 0.6824]], "relaxed_in": "r²SCAN+rVV10", "starting_structure": "a calculated one from the Alexandria database"}, "values": {"static_permittivity": 7.19, "electronic_permittivity": 4.83, "ionic_permittivity": 2.36, "refractive_index": 2.2, "principal_refractive_indices": [2.197, 2.199, 2.199], "birefringence": 0.002, "reflectance_below_the_gap": 0.14, "electronic_polarisability_Å3_per_formula_unit": 33.7, "static_permittivity_tensor": [[7.22, 0, 0], [0, 7.22, 0], [0, 0, 7.14]], "electronic_permittivity_tensor": [[4.84, 0, 0], [0, 4.84, 0], [0, 0, 4.83]], "born_charges_e": [{"site": "Mg1", "mean": 2.03, "tensor": [[2.0, 0, 0], [0, 2.0, 0], [0, 0, 2.09]]}, {"site": "Mg2", "mean": 1.86, "tensor": [[1.85, 0, 0], [0, 1.85, 0], [0, 0, 1.87]]}, {"site": "Mg3", "mean": 1.86, "tensor": [[1.86, 0, 0], [0, 1.86, 0], [0, 0, 1.87]]}, {"site": "Mg4", "mean": 1.87, "tensor": [[1.88, 0, 0], [0, 1.88, 0], [0, 0, 1.85]]}, {"site": "Te1", "mean": -1.86}, {"site": "Te2", "mean": -1.87, "tensor": [[-1.86, 0, 0], [0, -1.86, 0], [0, 0, -1.88]]}, {"site": "Te3", "mean": -1.85, "tensor": [[-1.84, 0, 0], [0, -1.84, 0], [0, 0, -1.87]]}, {"site": "Se", "mean": -2.04, "tensor": [[-2.03, 0, 0], [0, -2.03, 0], [0, 0, -2.07]]}], "infrared_active_frequencies_cm-1": [32, 32, 48, 86, 95, 134, 227, 249, 249, 250, 252, 282, 290, 311], "permittivity_that_each_adds": [0.0, 0.0, 0.0, 0.01, 0.0, 0.0, 0.46, 0.71, 0.0, 0.07, 1.06, 0.02, 0.0, 0.03], "other_optical_frequencies_cm-1": [], "highest_polar_longitudinal_frequency_cm-1": 320}, "ground_state": {"method": "r²SCAN+rVV10", "program": "dft", "energy_above_hull_meV_per_atom": 26, "magnetic_order": "none"}, "notes_on_the_results": {"notes": ["Of the 2.36 that the ions add to the mean permittivity, 1.06 comes from the vibration at 252 cm⁻¹ (kinetic energy 84% Mg and 15% Te), 0.71 from that at 249 cm⁻¹ (84% Mg and 12% Te) and 0.46 from that at 227 cm⁻¹ (76% Mg and 24% Se). The polar vibrations' mean frequency, weighted by what each adds and taken over inverse squares, is 246 cm⁻¹. That leaves out those under 227 cm⁻¹, which together add only 0.02.", "The lowest optical vibration's kinetic energy is 74% Te and 17% Mg, and the highest one's 86% Mg and 12% Se.", "The remaining notes are on the crystal's structure and ground state.", "Another structure of this formula, one from the Materials Project in space group P-4m2, lies 7 meV per atom below the crystal."]}, "run_times": {"this_property": ["r²SCAN+rVV10 finite-difference Γ-point phonons with their ground state (8 atoms, 100 k-points): 70 s on 16 vCPUs (AMD EPYC).", "r²SCAN DFPT permittivity and Born charges with their ground state (8 atoms, 100 k-points, further k-points of its own for the field's response): 26 s on 16 vCPUs (AMD EPYC).", "Together these used 26 vCPU-minutes."]}}